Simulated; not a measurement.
{"formula": "C8HKN4O2", "space_group": "P2_1/c", "property": "refractive index and optical absorption", "method": {"name": "r²SCAN+rVV10 by independent particles, moved to HSE06's gap, without excitons, local fields, phonons or spin–orbit coupling", "program": "dft", "known_error": "In our tests on 54 crystals with direct gaps over 1.2 eV, it missed the refractive index measured below the gap by 3% on average, while Abbe numbers were about a quarter too high, and absorption near the edge was often only half the measured."}, "notes": ["Local fields, which are strong in a molecule or a molecular ion, would lower the index most along its bonds, and can halve the birefringence, though they hardly changed a carbonate's.", "The onsets share the error of HSE06's gap. In our tests on 150 semiconductors to which it gave 1 to 4 eV, HSE06 missed the measured gap by 0.3 eV on average, and was up to about 1 eV too narrow in ionic ones.", "The remaining notes are on the crystal's structure and ground state.", "The gap in r²SCAN+rVV10 is typically 20 to 30% too narrow, by our tests."], "caution": "The crystal's structure or ground state is in some doubt; see the notes after the results.", "values": {"refractive_index_at_long_wavelengths": 1.95, "electronic_permittivity": 3.81, "refractive_index_at_589_nm": 2.27, "refractive_index_at_589_nm_by_polarisation": {"at 33° from a": 1.54, "along b": 2.17, "at 27° from c": 2.88}, "birefringence_at_long_wavelengths": 0.709, "birefringence_at_589_nm": 1.34, "abbe_number": null, "onset_of_direct_absorption_at_1_per_μm_eV": 2.36, "onset_above_band_gap_eV": 0.17, "onset_of_direct_absorption_at_10_per_μm_eV": 2.38, "direct_absorption_at_589_nm_per_μm": 0, "efficiency_of_an_ideal_solar_cell_0.5_μm_thick_by_direct_absorption_percent": 12.4}, "structure": {"cell": {"a": 4.007, "b": 9.325, "c": 21.455, "beta": 95.96}, "sites": [["K", "4e", 0.1538, 0.1121, 0.402], ["C", "4e", 0.1757, 0.1231, 0.2211], ["C", "4e", 0.2693, 0.5164, 0.4387], ["C", "4e", 0.3196, 0.1987, 0.6552], ["C", "4e", 0.3322, 0.7319, 0.9609], ["C", "4e", 0.3457, 0.0558, 0.172], ["C", "4e", 0.3757, 0.5926, 0.6676], ["C", "4e", 0.3914, 0.6512, 0.4219], ["C", "4e", 0.4388, 0.1609, 0.1311], ["O", "4e", 0.0584, 0.0664, 0.2652], ["O", "4e", 0.3568, 0.0808, 0.6326], ["N", "4e", 0.1625, 0.2294, 0.7072], ["N", "4e", 0.1699, 0.0967, 0.9494], ["N", "4e", 0.2727, 0.6422, 0.9956], ["N", "4e", 0.3928, 0.7165, 0.6639], ["H", "4e", 0.0655, 0.1512, 0.7331]], "relaxed_in": "r²SCAN+rVV10", "starting_structure": "a measured one from the Crystallography Open Database"}, "ground_state": {"method": "r²SCAN+rVV10", "program": "dft", "energy_above_hull_meV_per_atom": 300, "magnetic_order": "none"}, "notes_on_the_results": {"notes": ["Every transition is moved up by 0.64 eV, which makes the least direct gap 2.36 eV, as in HSE06. The band gap in HSE06 is 2.20 eV, and without phonons nothing is absorbed between the two.", "The transition across r²SCAN+rVV10's least direct gap, at Γ, is forbidden or nearly so: its Kane energy 2|p|²/m is under 0.01 eV. The first transition at that point whose mean Kane energy is 1 eV or more lies 2.16 eV higher. But absorption is strong just above that gap, so the transition across the least direct gap doesn't describe the edge.", "Some polarisation reaches 1 per μm at 2.36 eV, and at 2.56 eV all of them do, a spread of 0.19 eV. The first polarisation lies at 27° from c and the last at 31° from a, 88° apart.", "Up to 9 eV, the mean ε₂, smoothed by 0.1 eV, has 7 peaks, of which the lowest in energy and the most prominent are 4.3 at 2.8 eV, 3.3 at 4.8 eV, 3.7 at 6.1 eV and 3.0 at 7.8 eV.", "The mean index doesn't rise from 656 nm to 486, where it is 2.15 and 2.12, so it has no Abbe number.", "Sunlight (AM1.5G) offers 10.7 mA/cm² above the band gap of 2.20 eV, of which a film 500 nm thick on a mirror, with no reflection at its front, absorbs 7.1 by direct transitions. With only the radiative loss of a perfect absorber with that gap, a film's efficiency would be 12.4%.", "The remaining notes are on the crystal's structure and ground state.", "Its volume ends 5% smaller than in the measured structure from which it began."]}, "run_times": {"this_property": ["HSE06 single point with band energies (64 atoms, 15 k-points, bands at 7 k-points): 36 s on 32 vCPUs (AMD EPYC).", "r²SCAN+rVV10 single point with independent-particle optics (64 atoms, 20 k-points, 10-point k-mesh for the optics, 325 bands, k·p interpolation between the k-points): 39 s on 16 vCPUs (AMD EPYC).", "r²SCAN+rVV10 single point with independent-particle optics (64 atoms, 20 k-points, 1 k-point for the optics, 87 empty bands): 37 s on 16 vCPUs (AMD EPYC).", "Together these used 39 vCPU-minutes."]}}